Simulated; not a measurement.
{"formula": "NaYF4", "space_group": "P4/mmm", "property": "refractive index and optical absorption", "method": {"name": "r²SCAN by independent particles, moved to HSE06's gap, without excitons, local fields, phonons or spin–orbit coupling", "program": "dft", "known_error": "In our tests on 54 crystals with direct gaps over 1.2 eV, it missed the refractive index measured below the gap by 3% on average, while Abbe numbers were about a quarter too high, and absorption near the edge was often only half the measured."}, "notes": ["The onsets rest on HSE06's gap, which is too narrow in such halides, and leave out excitons, which lower a real edge and so take back part of that error. In our tests on five, that gap lay from 1.5 eV under the measured edge of absorption to 0.3 above it.", "The remaining notes are on the crystal's structure and ground state.", "The gap of a halide in r²SCAN is typically 25 to 35% too narrow, by our tests."], "values": {"refractive_index_at_long_wavelengths": 1.46, "electronic_permittivity": 2.12, "refractive_index_at_589_nm": 1.46, "refractive_index_at_589_nm_by_polarisation": {"across c": 1.47, "along c": 1.45}, "birefringence_at_long_wavelengths": 0.014, "birefringence_at_589_nm": 0.014, "abbe_number": 100, "onset_of_direct_absorption_at_1_per_μm_eV": 9.96, "onset_above_band_gap_eV": 0.76, "onset_of_direct_absorption_at_10_per_μm_eV": 10.19, "direct_absorption_at_589_nm_per_μm": 0, "efficiency_of_an_ideal_solar_cell_0.5_μm_thick_by_direct_absorption_percent": 0.0}, "structure": {"cell": {"a": 3.789, "c": 5.451}, "sites": [["Na", "1a", 0, 0, 0], ["Y", "1d", 0.5, 0.5, 0.5], ["F", "4i", 0, 0.5, 0.2675]], "relaxed_in": "r²SCAN", "starting_structure": "a calculated one from the Alexandria database"}, "ground_state": {"method": "r²SCAN", "program": "dft", "energy_above_hull_meV_per_atom": 19, "magnetic_order": "none"}, "notes_on_the_results": {"notes": ["Every transition is moved up by 1.58 eV, which makes the least direct gap 9.46 eV, as in HSE06. The band gap in HSE06 is 9.21 eV, and without phonons nothing is absorbed between the two.", "The transition across r²SCAN's least direct gap, at M, is forbidden or nearly so: its Kane energy 2|p|²/m is under 0.01 eV. The first transition at that point whose mean Kane energy is 1 eV or more lies 2.09 eV higher.", "Direct absorption that is under 1 per μm, but can still matter in a thick piece, begins at the least direct gap of 9.46 eV.", "The polarisations' onsets lie close together: their spread, from where one reaches 1 per μm to where all do, is 0.01 eV.", "Up to 16 eV, the mean ε₂, smoothed by 0.1 eV, has peaks of 3.5 at 12.3 eV, 3.2 at 13.2 eV and 3.2 at 13.8 eV.", "The remaining notes are on the crystal's structure and ground state.", "The crystal lies 19 meV per atom above another structure of this formula, one from the Materials Project in space group P1."]}, "run_times": {"this_property": ["HSE06 single point (6 atoms, 64 k-points): 5 s on 16 vCPUs (AMD EPYC).", "r²SCAN single point with independent-particle optics (6 atoms, 216 k-points, 51 bands, k·p interpolation between the k-points): 24 s on 4 vCPUs (AMD EPYC).", "r²SCAN single point with independent-particle optics (6 atoms, 216 k-points, 1 k-point for the optics, 20 empty bands): 6 s on 4 vCPUs (AMD EPYC).", "Together these used 3.3 vCPU-minutes."]}}